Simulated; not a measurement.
{"formula": "LiZn(CO3)(OH)", "space_group": "Pmn2_1", "property": "point defect", "of": {"defect": "Al on Zn's site"}, "method": {"name": "HSE06 supercell at one k-point, with the atoms held where r²SCAN left them after a search in PBEsol, and corrected for its size", "program": "VASP 6.6.1, with our DFT code for the band gap and the permittivities, and pydefect 0.10.1 for the correction"}, "notes": ["Charges from +1 to −1 were calculated, in a supercell of 96 atoms whose images lie 10.6 Å apart. There, at one mean-value k-point, away from Γ, VASP relaxed twelve defect structures with PBEsol, and then, with r²SCAN, the best at each charge that the defect held. A relaxation stops, often at its first step in the second functional, once it is predicted to gain under 4 meV more in the first or 8 meV in the second, and that gain is counted. One that runs out of steps may have up to 50 meV left. The size correction (after Kumagai and Oba) uses a static permittivity of 4.6 to 7.7 by axis.", "Only the nearest neighbours are listed, so longer bonds may be left out.", "The remaining notes are on the crystal's structure and ground state.", "The gap in r²SCAN is typically 20 to 30% too narrow, by our tests."], "caution": "Some of these results are doubtful; see the notes after them.", "structure": {"cell": {"a": 3.305, "b": 5.292, "c": 9.531}, "sites": [["Li", "2a", 0, 0.1668, 0], ["Zn", "2a", 0, 0.4295, 0.338], ["H", "2a", 0, 0.6283, 0.029], ["C", "2a", 0, 0.9413, 0.2715], ["O", "2a", 0, 0.1485, 0.1996], ["O", "2a", 0, 0.5258, 0.9436], ["O", "2a", 0, 0.728, 0.2079], ["O", "2a", 0, 0.9549, 0.4061]], "relaxed_in": "r²SCAN", "starting_structure": "a calculated one from the Open Quantum Materials Database"}, "values": {"host_band_gap_eV": 5.92, "stable_charges": [1, -1], "further_charges_may_be_stable": true, "transition_levels": [{"charges": "+1/-1", "above_valence_band_eV": 5.13, "below_conduction_band_eV": 0.8}]}, "ground_state": {"method": "r²SCAN", "program": "our DFT code", "energy_above_hull_meV_per_atom": 0, "magnetic_order": "none"}, "notes_on_the_results": {"notes": ["VASP then ran HSE06 on three of the defect's structures and on the perfect cell, with the atoms held. Those are the states that were stable in r²SCAN or might become so, and the hybrid hasn't tested any other charge. The valence-band top is the perfect cell's highest level, moved by r²SCAN's step from its k-point to the true top, and the gap of 5.9 eV is HSE06's by our DFT code.", "As the Fermi level rises through the gap, the defect's charge goes from +1 to −1. (+1/−1) lies 5.13 eV above the valence-band top and 0.80 eV below the conduction-band bottom. It takes more than one electron at once, but there the charge 0 lies 0.08 eV higher, so near that a negative U isn't shown.", "Counting from the valence-band top, the study from r²SCAN's energies, in the same gap, has (+1/0) at 3.85 eV. That study's energy at a charge of 0 isn't plain r²SCAN's, whose self-interaction tends to spread a carrier. The trapped electron's energy is taken from its orbital, as calculated in the same structure without that carrier.", "At a charge of +1, it has 4 O at 1.78 to 1.84 Å, where Zn had 4 O at 1.95 to 2.01 Å. At a charge of −1, it has 4 O at 1.82 to 1.96 Å, where Zn had 4 O at 1.95 to 2.01 Å, and lies 0.3 Å off the site, and one O atom has moved 1.6 Å off its site.", "With self-interaction taken out, the study in r²SCAN traps an electron 2.07 eV from the conduction-band bottom, at a charge of 0. Methods can differ by half an eV or more on such a carrier, even on one structure.", "No starting structure put a second electron into the first one's distortion, so a state with two may lie lower than any here, which would deepen its level or add one.", "HSE06 often makes so wide a gap too narrow, by a few tenths of an eV or, in the widest, by over 2 eV, so levels may lie further from one edge or both than is given, and one just inside the true gap may be missed."], "on_the_method": {"known_error": "Twenty donors' levels were 0.13 eV from measured ones on average, but the eight deeper than 0.1 eV were 0.3 off and the worst 1.2."}}, "run_times": {"this_property": ["Our DFT code, r²SCAN single point (16 atoms, 60 k-points): 9 s on 4 vCPUs (Intel Xeon).", "Our DFT code, HSE06 single point with band energies (16 atoms, 30 k-points, bands at 3 k-points): 36 s on 16 vCPUs (AMD EPYC).", "Our DFT code, r²SCAN single point with band energies (16 atoms, 150 k-points, bands at 4 k-points): 14 s on 4 vCPUs (Intel Xeon).", "Our DFT code, r²SCAN DFPT Γ-point phonons, permittivity and Born charges with their ground state (16 atoms, 60 k-points, further k-points of its own for the field's response): 35 s on 16 vCPUs (AMD EPYC).", "pydefect, finite-size charge corrections, 19 runs: 2 to 3 s each on 4 vCPUs, summing to 43 s.", "Its runs, timed or not, include those on the perfect crystal, and the semilocal search for the defect's structures."]}}